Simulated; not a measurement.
{"formula": "Pb3O4", "space_group": "P4_2/mbc", "property": "electronic permittivity and Born charges", "method": {"name": "HSE06 perturbation theory, with the ions held, on the structure from r²SCAN", "program": "dft", "known_error": "In our tests of HSE06 on 19 crystals without moments, the electronic permittivity was typically 2% from the measured one, and at worst 35% too low."}, "notes": ["The indices and the reflectance, at normal incidence, hold well below the gap and above the vibrations, and the polarisability is by Clausius and Mossotti's relation. A single permittivity is a mean over directions, and the single index and the reflectance follow from the mean electronic permittivity. The principal indices are listed lowest first, and the birefringence is their spread.", "Tensors have x along a and y in the plane of a and b, and a Born tensor is that of the atom at its site's listed position, with a row for each direction of the field. An element's sites are numbered in the structure's order.", "The structure's stability wasn't tested in HSE06.", "The values leave out spin–orbit coupling.", "The remaining notes are on the crystal's structure and ground state.", "The gap in r²SCAN is typically 20 to 30% too narrow, by our tests."], "values": {"electronic_permittivity": 4.94, "refractive_index": 2.22, "principal_refractive_indices": [2.211, 2.211, 2.245], "birefringence": 0.034, "reflectance_below_the_gap": 0.144, "electronic_polarisability_Å3_per_formula_unit": 17.8, "electronic_permittivity_tensor": [[4.89, 0, 0], [0, 4.89, 0], [0, 0, 5.04]], "born_charges_e": [{"site": "Pb1", "mean": 4.16, "tensor": [[3.76, -0.27, 0], [-0.27, 3.76, 0], [0, 0, 4.97]]}, {"site": "Pb2", "mean": 2.89, "tensor": [[3.01, -0.73, 0], [-0.77, 2.81, 0], [0, 0, 2.85]]}, {"site": "O1", "mean": -2.44, "tensor": [[-2.21, -0.37, 0.77], [-0.37, -2.21, -0.77], [0.95, -0.95, -2.91]]}, {"site": "O2", "mean": -2.53, "tensor": [[-3.39, -0.18, 0], [-0.56, -1.77, 0], [0, 0, -2.42]]}]}, "measured": ["Measured: refractive index 2.42 (at 589 nm).", "Measured: refractive index 2.42 (at 671 nm, mineralogical index in lithium light).", "Measured: refractive index 2.4 (minium, at 589 nm).", "Measured: size of the birefringence 0.01 (tetragonal, at 589 nm)."], "structure": {"cell": {"a": 8.904, "c": 6.628}, "sites": [["Pb", "4d", 0, 0.5, 0.25], ["Pb", "8h", 0.1453, 0.1642, 0], ["O", "8g", 0.329, 0.829, 0.25], ["O", "8h", 0.0946, 0.6341, 0]], "relaxed_in": "r²SCAN", "starting_structure": "a measured one from the Crystallography Open Database"}, "ground_state": {"method": "r²SCAN", "program": "dft", "energy_above_hull_meV_per_atom": 0, "magnetic_order": "none"}, "notes_on_the_results": {"notes": ["The field's k-mesh was a little too coarse. So the response is corrected by two thirds of the change that r²SCAN shows from that mesh to a converged one, since HSE06's electronic permittivity changed by about that share in our tests. Uncorrected, its mean is 4.83."]}, "run_times": {"this_property": ["HSE06 single point (28 atoms, 8 k-points): 2.0 min on 16 vCPUs (Intel Xeon).", "HSE06 DFPT permittivity and Born charges with their ground state (28 atoms, 8 k-points): 19 min on 16 vCPUs (Intel Xeon).", "r²SCAN DFPT permittivity and Born charges with their ground state, 2 runs (28 atoms): 54 s (8 k-points) and 3.0 min (36 k-points, 288-point k-mesh for the field's response in a reduced basis) on 16 vCPUs (AMD EPYC).", "Together these used 6.6 vCPU-hours."]}}